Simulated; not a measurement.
{"formula": "Ca3Ce2UN6", "space_group": "C2/m", "property": "electric field gradients and quadrupole couplings", "method": {"name": "r²SCAN", "program": "dft", "known_error": "In our tests on 74 crystals, none a known magnet or with a U, 83 quadrupole couplings lay typically 10% from the measured ones, but small ones can be far off, and in four salts with nearly degenerate d orbitals Fe's Mössbauer splittings were mostly 1.6 to 3 times too large."}, "notes": ["The gradients are for atoms at rest. Vzz is the tensor's principal value of largest size. A coupling is the size of eQVzz/h, for the isotope's tabulated quadrupole moment Q (Stone, IAEA, INDC(NDS)-0833, 2021). A site's number counts its element's sites in the structure's order.", "Spin–orbit coupling is left out, which can move the gradients at and beside Ce and U. In our tests it moved some heavy elements' by next to nothing, and Bi's in Bi₂Se₃ by over half.", "The gradients are those of the magnetic state, whose order, uneven filling of the orbitals or slight distortion can give a site a gradient or an asymmetry that the structure's symmetry forbids. Where it makes a site's atoms differ, the largest is given. An NQR line leaves out the hyperfine field of that order, which would split it.", "The remaining notes are on the crystal's structure and ground state.", "r²SCAN leaves the 4f electron of trivalent Ce at the Fermi level, which can make an insulator a metal. A partly filled 4f shell has several states in r²SCAN, and a calculation can end in one that is up to 0.1 eV per atom above the lowest.", "A partly filled 5f shell has several states in r²SCAN, and a calculation can end in one that is up to 0.1 eV per atom above the lowest, with another gap and another ranking of the magnetic orders. In our tests, r²SCAN's volumes for metals with moments on uranium ran from 4% too small to 7% too large. In our tests against measurement, r²SCAN bound U₂N₃ too strongly, by 0.12 to 0.15 eV per atom, though it had UN's formation energy right.", "DFT can miss strong correlation in the 5f bands of uranium, so the real states at the Fermi level may be quite different.", "r²SCAN can give a metal moments that are too large, or that the real one lacks, and can choose the wrong order."], "caution": "Some of these results are doubtful; see the notes after them.", "structure": {"cell": {"a": 6.165, "b": 10.682, "c": 6.06, "beta": 109.87}, "sites": [["Ca", "2a", 0, 0, 0], ["Ca", "4g", 0, 0.3362, 0], ["Ce", "4h", 0, 0.167, 0.5], ["U", "2d", 0, 0.5, 0.5], ["N", "4i", 0.2603, 0, 0.717], ["N", "8j", 0.2301, 0.3438, 0.722]], "relaxed_in": "r²SCAN", "starting_structure": "a calculated one from the Alexandria database"}, "values": {"sites": {"Ca1": {"Vzz_1e21_V_per_m2": -2.84, "asymmetry": 0.99, "isotope": "43Ca", "quadrupole_coupling_size_MHz": 2.81, "highest_NQR_line_MHz": 0.538}, "Ca2": {"Vzz_1e21_V_per_m2": -1.98, "asymmetry": 0.06, "isotope": "43Ca", "quadrupole_coupling_size_MHz": 1.96, "highest_NQR_line_MHz": 0.419}, "Ce": {"Vzz_1e21_V_per_m2": null}, "U": {"Vzz_1e21_V_per_m2": null}, "N1": {"Vzz_1e21_V_per_m2": 0.79, "asymmetry": 0.58, "Vzz_axis": "at 47° to its shortest bond (to U)", "isotope": "14N", "quadrupole_coupling_size_MHz": 0.392, "highest_NQR_line_MHz": 0.35}, "N2": {"Vzz_1e21_V_per_m2": 0.93, "asymmetry": 0.41, "Vzz_axis": "at 46° to its shortest bond (to U)", "isotope": "14N", "quadrupole_coupling_size_MHz": 0.458, "highest_NQR_line_MHz": 0.391}}}, "ground_state": {"method": "r²SCAN", "program": "dft", "energy_above_hull_meV_per_atom": 7, "magnetic_order": "ferrimagnetic", "kind_of_order_is_decided_in_this_method": false}, "notes_on_the_results": {"notes": ["In 10²¹ V/m², Vzz comes out as +14.7 (asymmetry 0.07) at Ce and +20.0 (asymmetry 0.16) at U. That isn't given as a value, since the f shell may be partly filled, and this calculation can't be relied on for which of its orbitals are filled.", "By Löwdin's projections, N1's p orbital along the axis of Vzz holds 1.37 electrons, and the two across it 1.38 each on average; N2's p orbital along the axis of Vzz holds 1.37 electrons, and the two across it 1.39 each on average. These counts move charge from anions to cations, so they compare only between sites with like neighbours, and to about 0.03 electron. In our tests an imbalance of under 0.2 electron followed the gradient poorly.", "At Ca1 and Ca2, a coarser mesh of k-points may change the gradient by up to a quarter, or by 0.04 × 10²¹ V/m² where it is small.", "Where the asymmetry is near 1, Vzz's sign and axis say little.", "The remaining notes are on the crystal's structure and ground state.", "The ground state's moments on uranium are the spins alone, without the orbital moments that spin–orbit coupling brings. The real moments on uranium, and their order, may be quite different, and in many such metals they vanish."]}, "run_times": {"this_property": ["r²SCAN single point with electric field gradients, 2 runs (12 atoms, spin-polarised): 1.9 min (8×8×8 k-mesh) and 3.1 min (972 k-points) on 16 vCPUs (Intel Xeon).", "r²SCAN single point (12 atoms, 8×8×8 k-mesh, spin-polarised): 48 s on 16 vCPUs (AMD EPYC).", "Together these used 93 vCPU-minutes."]}}